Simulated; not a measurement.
{"step": "CH3C(O)CHCHCHCH* → CH2C(O)CHCHCHCH* + H*", "face": "Pt(111)", "about": "Part of a network of reactions for the thermal atomic layer deposition of Pt on itself. The slab was cut from the crystal at rev-vdW-DF2's lattice (a = 3.954 Å), and is 6.8 Å thick, with its lowest 50% of atoms held. In rev-vdW-DF2's tests of this slab with Cl, CO and an adatom, a finer k-mesh than the energies' moved an energy of adsorption by up to 0.02 eV (1.5%), a wider cell (where the site was the same) by 0.03 eV (1.7%), and more held layers by 0.04 eV (2.7%), where the percentages are of those energies' mean size.", "method": "Plane-wave PAW DFT in our DFT code. rev-vdW-DF2 made the structures and vibrations, from starts that learned potentials proposed, and r²SCAN+rVV10, optB88-vdW and RPBE are single points on those structures. optB88-vdW is close kin to rev-vdW-DF2, so their agreement shows little, and RPBE has no dispersion, so it binds large fragments too weakly. A star marks what is adsorbed. Each fragment is alone in its cell on a clean face, where a film that grows is crowded and rough. Energies are electronic, with no zero-point energy unless they say so. The slab is Pt76, with its lowest 38 atoms held, in a cell of 1.29 nm² by 25 Å, with a dipole correction. Its k-mesh is 2×2 shifted for structures and 3×3 shifted for energies, which are extrapolated from a Gaussian smearing of 0.2 eV. Each energy had a search for lower electronic states. rev-vdW-DF2's also tested for a magnet, and the other methods have spin only where it found one. Wavenumbers are with the slab held still, so by the reduced mass the stretch of a bond to one of its atoms is too low, by up to about half where that atom is much the lighter. Reactants and products are each at their lowest found, and apart, from runs that aren't among those timed here. Atoms count as bonded within 1.22 times the sum of their covalent radii plus 0.1 Å, and hollows of different stacking aren't told apart.", "search": "The learned potential PET-MAD began 18 scans and 40 guesses with the bonds half made, and refined the lowest, which it also tried at 24 other places. Another learned potential climbed from 32 copies of the lowest tops. DFT tried 4 of the lowest paths, and a lower one may exist. Moves between sites and conformers are taken to be faster than the step. One calculator jumped between all these structures, which is the likely cause of any warning on its trajectory's energy.", "known_errors": ["Against 15 barriers of small molecules on Ru, Rh, Ir and NiAl, derived from measurements (three are those of functionals that match molecular beams, one of them RPBE), the mean absolute error was 0.41 eV (46% of the mean size) in rev-vdW-DF2, 0.50 (55%) in r²SCAN+rVV10, 0.35 (39%) in optB88-vdW and 0.16 (18%) in RPBE. On average rev-vdW-DF2 put the 7 from the gas 0.56 eV (77%) too low, the 5 splittings on the surface 0.29 eV (31%) too low and the 3 recombinations 0.28 eV (22%) too high. In rev-vdW-DF2, 29 differences between them of over 0.2 eV (0.87 on average) were 58% off, and 86% had the right sign. So rev-vdW-DF2 missed our pass mark (0.2 eV and 25%, with differences under 50% off and 85% right in sign). RPBE met it. Trends between faces are barely tested. No measured case had a halogen, a precursor or a large ligand, or was on Mo or a silicide.", "A random 162 steps were searched again on PET-MAD alone, about three times as hard and from another seed. In rev-vdW-DF2 its top was over 0.1 eV lower (about 14% of a typical barrier) in 24, and that much higher in 11. Only 10 of the lower ones were converged saddles that lead to the products, and those were at most 0.5 eV lower.", "As a test of the program alone, VASP made r²SCAN+rVV10 single points on the same structures for 1099 steps of smaller fragments without spin. Its barriers differed from our DFT code's by a mean 0.004 eV (0.6% of their mean size), and by at most 0.03."], "outcome": "The top is a saddle that was converged on DFT's forces, with a negative curvature along its mode. DFT relaxations from its two sides gave the structures before and after it. Those could stop at 0.05 eV/Å, so either may be a shelf and no true minimum.", "top_above_the_reactants_eV": {"rev-vdW-DF2": 0.84, "r²SCAN+rVV10": 0.81, "optB88-vdW": 0.96, "RPBE": 1.08, "range": "0.27 eV, 29% of their mean size (0.15 eV without RPBE)"}, "reaction_energy_eV": {"rev-vdW-DF2": -0.1, "r²SCAN+rVV10": -0.22, "optB88-vdW": 0.01, "RPBE": 0.16, "range": "0.38 eV, 310% of their mean size (0.23 eV without RPBE)", "signs": "differ, but only by RPBE's"}, "rates": {"about": "By transition-state theory, at kT/h over the highest in free energy of the top and the two sides, with no tunnelling, diffusion or count of equivalent paths. Where two fragments meet, a constant is per site, and is to be multiplied by both coverages. The adsorbate's atoms vibrate harmonically on a rigid slab, with imaginary modes and those under 50 cm⁻¹ raised to that, which understates the entropy of what is loosely bound.", "°C": [200, 300, 400], "forward": {"rev-vdW-DF2_zero_point_change_to_the_top_eV": -0.14, "rev-vdW-DF2_prefactor_over_the_top_at_300_°C_per_s": "8.9e+11", "log10_rate_constant_per_s": {"rev-vdW-DF2": [4.5, 5.8, 6.8], "r²SCAN+rVV10": [4.8, 6.1, 7.0], "optB88-vdW": [3.2, 4.7, 5.8], "RPBE": [1.9, 3.7, 4.9], "range": [2.9, 2.4, 2.1], "range_without_RPBE": [1.6, 1.4, 1.2]}}, "backward": {"rev-vdW-DF2_zero_point_change_to_the_top_eV": 0.01, "rev-vdW-DF2_prefactor_over_the_top_at_300_°C_per_s": "1.6e+13", "log10_rate_constant_per_s": {"rev-vdW-DF2": [3.0, 4.8, 6.1], "r²SCAN+rVV10": [2.1, 4.1, 5.5], "optB88-vdW": [2.9, 4.8, 6.1], "RPBE": [3.3, 5.0, 6.3], "range": [1.2, 0.9, 0.8], "range_without_RPBE": [0.9, 0.7, 0.6]}}}, "in_rev-vdW-DF2": {"apart": {"CH3C(O)CHCHCHCH*": "C to 2 Pt; C to 1 Pt (×3)", "CH2C(O)CHCHCHCH*": "C to 2 Pt; C to 1 Pt (×4)", "H*": "H to 3 Pt"}, "along_the_path": {"before": {"eV_against_the_top_on_the_structures_mesh": -0.75, "parting_C10–H11_Å": 1.1, "bonded": "C to 2 Pt; C to 1 Pt (×3)"}, "top": {"eV_against_the_top_on_the_structures_mesh": 0.0, "parting_C10–H11_Å": 1.5, "bonded": "C to 2 Pt; C to 1 Pt (×4); H to 1 Pt"}, "after": {"eV_against_the_top_on_the_structures_mesh": -0.81, "parting_C10–H11_Å": 2.68, "bonded": "C to 2 Pt; C to 1 Pt (×4); H to 3 Pt"}}, "at_the_top": {"bonds_to_the_slab_Å": {"C1–Pt(s)": [2.05, 2.06], "C3–Pt(s)": [2.19], "C5–Pt(s)": [2.23], "C7–Pt(s)": [2.09], "C10–Pt(s)": [2.26], "H11–Pt(s)": [1.62]}, "own_bonds_Å": {"C1–C3": 1.47, "C3–C5": 1.43, "C5–C7": 1.48, "C7–C9": 1.53, "C9–C10": 1.5, "C9–O14": 1.22}, "bader_charge_e": 0.09, "bader_charges_e": {"C1": -0.12, "C3": -0.03, "C5": -0.03, "C7": -0.06, "C9": 0.98, "C10": -0.12, "O14": -1.09}, "work_function_eV": {"clean": 5.95, "with_it": 5.27}, "d_band_centre_of_the_bonded_atoms_when_clean_eV": -2.18, "largest_move_of_a_slab_atom_Å": 0.22, "wavenumbers_cm-1": "829i 85 111 140 186 263 275 333 366 379 409 445 490 569 587 684 698 737 763 816 851 893 919 958 992 1028 1109 1126 1146 1181 1272 1342 1378 1381 1643 1971 2935 2941 2984 3001 3015 3052", "structure_Å": "C1 0.00 0.00 1.61; H2 -0.80 -0.14 2.36; C3 1.38 0.02 2.09; H4 1.72 -0.88 2.62; C5 2.23 1.17 2.19; H6 3.20 1.01 2.67; C7 1.77 2.58 2.11; H8 2.52 3.27 2.56; C9 0.41 2.89 2.73; C10 -0.23 4.20 2.40; H11 -1.48 4.07 1.57; H12 0.47 5.04 2.32; H13 -1.00 4.44 3.15; O14 -0.10 2.13 3.55; Pt(s) -0.07 -1.42 0.11; Pt(s) -0.42 1.31 0.09; Pt(s) 2.37 0.28 0.15; Pt(s) 1.92 3.05 0.08; Pt(s) -0.65 4.14 0.18"}}, "run_times": ["a search for a fragment's poses with the learned potential PET-MAD (90 atoms): 670 s on 16 vCPUs (AMD EPYC).", "a search for a step's saddles with the learned potential PET-MAD (90 atoms): 677 s on 16 vCPUs (Intel Xeon).", "rev-vdW-DF2 search for a saddle and its ends in our DFT code, with the learned potential PET-MAD choosing the steps, 2 runs (90 atoms): 1,264 to 2,465 s each on 16 vCPUs (Intel Xeon).", "rev-vdW-DF2 relaxation of a slab in our DFT code (76 atoms): 85 s on 16 vCPUs (Intel Xeon).", "rev-vdW-DF2 single point on a slab in our DFT code, with a search for lower electronic states, 3 runs (76 to 90 atoms): 26 to 1,007 s each on 16 vCPUs (AMD EPYC, Intel Xeon).", "r²SCAN+rVV10 single point on a slab in our DFT code, with a search for lower electronic states, 2 runs (76 to 90 atoms): 201 to 397 s each on 16 vCPUs (AMD EPYC, Intel Xeon).", "optB88-vdW single point on a slab in our DFT code, with a search for lower electronic states, 2 runs (76 to 90 atoms): 106 to 125 s each on 16 vCPUs (AMD EPYC).", "RPBE single point on a slab in our DFT code, with a search for lower electronic states, 2 runs (76 to 90 atoms): 67 to 88 s each on 16 vCPUs (AMD EPYC, Intel Xeon).", "searches for saddles and their ends with a learned potential, and not DFT (90 atoms): 23 s on one shared H100.", "rev-vdW-DF2 force constants of an adsorbate by finite differences in our DFT code, 3 runs (90 atoms): 822 to 1,433 s each on 16 vCPUs (AMD EPYC, Intel Xeon)."]}